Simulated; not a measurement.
{"series": "Wet etching of WO₂(OH)–OWO₂OH, with no further water molecules", "what_changes": "the etchant", "about": "These values are gathered from the members' own records, and the series may have further members that aren't given here. A pair of members is compared in the methods that have both. The methods disagree on it if two put it in opposite orders, each by more than any stated margin, and it's otherwise too close to tell if one is within that margin. Signs are counted likewise. A percentage is null where the mean size is within the margin. Agreement between methods doesn't show that they're right.", "quantities": [{"quantity": "the free-energy barrier at 25 °C, in kJ/mol, as the largest rise from the separate reactants, their complex or an intermediate", "methods_and_checks": ["Each cluster is a free molecule, whose name gives the bond that breaks after a dash, or as atoms 1 and 2 of its SMILES, and one step's rate isn't a film's etch rate. The functionals' values are def2-TZVPD single points by PySCF 2.15.1, in SMD water unless another continuum is named, on B3LYP-D4's structures, which a learned potential proposed, and with B3LYP-D4's vibrations. Any CCSD(T) is Psi4 1.11's DLPNO, with MP2's correction to the basis limit and ωB97M-V's solvation. The separate reactants are the cluster alone, and the etchant with its waters, each at 1 mol/L but for water, which is pure. Every method's barrier is along the path whose top is the lowest found by ωB97M-V, though it may start from a minimum beside that path, and every method's highest free energy is on that same path, which needn't be the lowest by the other methods. These calculations missed their check against measurements. ωB97M-V's barriers are 13 kJ/mol (17%) off on average for molecules in water, and order 49 of 53 clearly different pairs rightly, but its differences are about as far off as the measured ones are large. Against films' etch rates it's 27 kJ/mol (30%) off for Si, Ge and their compounds, and 44 (54%) too low for metals' oxides. It orders only 24 of 35 clear pairs of films rightly, and wrongly makes nitride faster than silica in dilute HF, and Ge slower than Si in H₂O₂.", "A metal starts with at most four neighbours here, fewer than it has in many solids, and so may react far more easily than its film. Its levels include its uptake of water, which is taken to be fast, so they aren't like for like with a nonmetal's. It can take up only the case's own few waters, which it shares with any second metal, so it may still have too few.", {"for": ["H₃O⁺ (hydrolysis)", "F⁻"], "about": "The continuum alone hydrates a small ion too weakly, so with few waters the separate reactants lie too high, by tens of kJ/mol where there are none, and the levels above them are too low. The barrier can still be much higher, with so little water to carry a proton or hydrate the group that leaves."}, {"for": ["H₃O⁺ (hydrolysis)"], "about": "Water's own path also runs in such a bath, so a barrier above water's doesn't mean that this etchant slows the step."}], "members": [{"member": "water", "note": "Hydrolysis.", "ωB97M-V": 25.5, "PBE0-D3(BJ)": 25.8, "r²SCAN-D4": 23.9, "LC-ωPBE-D3(BJ)": 27.8, "ωB97M-V in C-PCM": 54.6}, {"member": "H₃O⁺ (hydrolysis)", "note": "Hydrolysis. Its record lists a doubt.", "ωB97M-V": 32.8, "PBE0-D3(BJ)": 37.2, "r²SCAN-D4": 36.5, "LC-ωPBE-D3(BJ)": 34.9, "ωB97M-V in C-PCM": 74.8}, {"member": "HF", "note": "Binding first.", "ωB97M-V": 42.8, "PBE0-D3(BJ)": 43.5, "r²SCAN-D4": 43.9, "LC-ωPBE-D3(BJ)": 46.5, "ωB97M-V in C-PCM": 51.2}, {"member": "F⁻", "note": "Binding first.", "ωB97M-V": 30.9, "PBE0-D3(BJ)": 26.0, "r²SCAN-D4": 22.9, "LC-ωPBE-D3(BJ)": 31.5, "ωB97M-V in C-PCM": 31.3}, {"member": "H₃PO₄", "note": "Binding first. Its record lists a doubt.", "ωB97M-V": 31.7, "PBE0-D3(BJ)": 24.9, "r²SCAN-D4": 30.1, "LC-ωPBE-D3(BJ)": 31.2, "ωB97M-V in C-PCM": 63.0}], "agreement": {"margin": 4.0, "all methods": {"on_each_member's_sign": {"agree": 5, "disagree": 0}, "on_each_pair's_order": {"agree": 2, "disagree": 3, "too_close_to_tell": 5}}, "PBE0-D3(BJ) against ωB97M-V": {"on_each_member's_sign": {"agree": 5, "disagree": 0}, "on_each_pair's_order": {"agree": 5, "disagree": 0, "too_close_to_tell": 5}, "mean_difference": -1.26, "mean_absolute_difference_as_percent_of_the_mean_size": 10.4, "mean_absolute_difference_in_changes_between_members_as_percent_of_their_mean_size": 76.7}, "r²SCAN-D4 against ωB97M-V": {"on_each_member's_sign": {"agree": 5, "disagree": 0}, "on_each_pair's_order": {"agree": 6, "disagree": 0, "too_close_to_tell": 4}, "mean_difference": -1.28, "mean_absolute_difference_as_percent_of_the_mean_size": 9.8, "mean_absolute_difference_in_changes_between_members_as_percent_of_their_mean_size": 71.5}, "LC-ωPBE-D3(BJ) against ωB97M-V": {"on_each_member's_sign": {"agree": 5, "disagree": 0}, "on_each_pair's_order": {"agree": 5, "disagree": 0, "too_close_to_tell": 5}, "mean_difference": 1.64, "mean_absolute_difference_as_percent_of_the_mean_size": 5.6, "mean_absolute_difference_in_changes_between_members_as_percent_of_their_mean_size": 27.7}, "ωB97M-V in C-PCM against ωB97M-V": {"on_each_member's_sign": {"agree": 5, "disagree": 0}, "on_each_pair's_order": {"agree": 3, "disagree": 3, "too_close_to_tell": 4}, "mean_difference": 22.2, "mean_absolute_difference_as_percent_of_the_mean_size": 67.9, "mean_absolute_difference_in_changes_between_members_as_percent_of_their_mean_size": 290.7}}}, {"quantity": "the path's highest free energy above the separate reactants at 25 °C, in kJ/mol", "methods_and_checks": ["Each cluster is a free molecule, whose name gives the bond that breaks after a dash, or as atoms 1 and 2 of its SMILES, and one step's rate isn't a film's etch rate. The functionals' values are def2-TZVPD single points by PySCF 2.15.1, in SMD water unless another continuum is named, on B3LYP-D4's structures, which a learned potential proposed, and with B3LYP-D4's vibrations. Any CCSD(T) is Psi4 1.11's DLPNO, with MP2's correction to the basis limit and ωB97M-V's solvation. The separate reactants are the cluster alone, and the etchant with its waters, each at 1 mol/L but for water, which is pure. Every method's barrier is along the path whose top is the lowest found by ωB97M-V, though it may start from a minimum beside that path, and every method's highest free energy is on that same path, which needn't be the lowest by the other methods. These calculations missed their check against measurements. ωB97M-V's barriers are 13 kJ/mol (17%) off on average for molecules in water, and order 49 of 53 clearly different pairs rightly, but its differences are about as far off as the measured ones are large. Against films' etch rates it's 27 kJ/mol (30%) off for Si, Ge and their compounds, and 44 (54%) too low for metals' oxides. It orders only 24 of 35 clear pairs of films rightly, and wrongly makes nitride faster than silica in dilute HF, and Ge slower than Si in H₂O₂.", "A metal starts with at most four neighbours here, fewer than it has in many solids, and so may react far more easily than its film. Its levels include its uptake of water, which is taken to be fast, so they aren't like for like with a nonmetal's. It can take up only the case's own few waters, which it shares with any second metal, so it may still have too few.", {"for": ["H₃O⁺ (hydrolysis)", "F⁻"], "about": "The continuum alone hydrates a small ion too weakly, so with few waters the separate reactants lie too high, by tens of kJ/mol where there are none, and the levels above them are too low. The barrier can still be much higher, with so little water to carry a proton or hydrate the group that leaves."}, {"for": ["H₃O⁺ (hydrolysis)"], "about": "Water's own path also runs in such a bath, so a barrier above water's doesn't mean that this etchant slows the step."}], "members": [{"member": "water", "ωB97M-V": 25.0, "PBE0-D3(BJ)": 25.8, "r²SCAN-D4": 19.6, "LC-ωPBE-D3(BJ)": 27.8, "ωB97M-V in C-PCM": 45.3}, {"member": "H₃O⁺ (hydrolysis)", "ωB97M-V": 23.7, "PBE0-D3(BJ)": 17.5, "r²SCAN-D4": 19.9, "LC-ωPBE-D3(BJ)": 22.3, "ωB97M-V in C-PCM": 67.0}, {"member": "HF", "ωB97M-V": 21.9, "PBE0-D3(BJ)": 21.3, "r²SCAN-D4": 6.6, "LC-ωPBE-D3(BJ)": 21.8, "ωB97M-V in C-PCM": 19.3}, {"member": "F⁻", "ωB97M-V": -79.4, "PBE0-D3(BJ)": -83.6, "r²SCAN-D4": -99.3, "LC-ωPBE-D3(BJ)": -73.3, "ωB97M-V in C-PCM": -98.6}, {"member": "H₃PO₄", "ωB97M-V": 14.2, "PBE0-D3(BJ)": 3.4, "r²SCAN-D4": 6.8, "LC-ωPBE-D3(BJ)": 7.4, "ωB97M-V in C-PCM": 27.3}], "agreement": {"margin": 4.0, "all methods": {"on_each_member's_sign": {"agree": 4, "disagree": 0, "too_close_to_tell": 1}, "on_each_pair's_order": {"agree": 6, "disagree": 2, "too_close_to_tell": 2}}, "PBE0-D3(BJ) against ωB97M-V": {"on_each_member's_sign": {"agree": 4, "disagree": 0, "too_close_to_tell": 1}, "on_each_pair's_order": {"agree": 7, "disagree": 0, "too_close_to_tell": 3}, "mean_difference": -4.2, "mean_absolute_difference_as_percent_of_the_mean_size": 13.8, "mean_absolute_difference_in_changes_between_members_as_percent_of_their_mean_size": 13.2}, "r²SCAN-D4 against ωB97M-V": {"on_each_member's_sign": {"agree": 5, "disagree": 0}, "on_each_pair's_order": {"agree": 6, "disagree": 0, "too_close_to_tell": 4}, "mean_difference": -10.4, "mean_absolute_difference_as_percent_of_the_mean_size": 31.5, "mean_absolute_difference_in_changes_between_members_as_percent_of_their_mean_size": 19.3}, "LC-ωPBE-D3(BJ) against ωB97M-V": {"on_each_member's_sign": {"agree": 5, "disagree": 0}, "on_each_pair's_order": {"agree": 7, "disagree": 0, "too_close_to_tell": 3}, "mean_difference": 0.12, "mean_absolute_difference_as_percent_of_the_mean_size": 10.5, "mean_absolute_difference_in_changes_between_members_as_percent_of_their_mean_size": 13.7}, "ωB97M-V in C-PCM against ωB97M-V": {"on_each_member's_sign": {"agree": 5, "disagree": 0}, "on_each_pair's_order": {"agree": 6, "disagree": 1, "too_close_to_tell": 3}, "mean_difference": 11.0, "mean_absolute_difference_as_percent_of_the_mean_size": 60.0, "mean_absolute_difference_in_changes_between_members_as_percent_of_their_mean_size": 67.8}}}, {"quantity": "the free energy of the whole reaction with the neutral reagent, between separate molecules with no explicit water at 25 °C, in kJ/mol", "methods_and_checks": ["Each cluster is a free molecule, whose name gives the bond that breaks after a dash, or as atoms 1 and 2 of its SMILES, and one step's rate isn't a film's etch rate. The functionals' values are def2-TZVPD single points by PySCF 2.15.1, in SMD water unless another continuum is named, on B3LYP-D4's structures, which a learned potential proposed, and with B3LYP-D4's vibrations. Any CCSD(T) is Psi4 1.11's DLPNO, with MP2's correction to the basis limit and ωB97M-V's solvation. The separate reactants are the cluster alone, and the etchant with its waters, each at 1 mol/L but for water, which is pure.", "Against eight measured equilibria, ωB97M-V's net reactions are 28 kJ/mol (109%) too favourable for the four in which HF replaces a borate's OH, and 6 (47%) off on average for the rest.", {"for": ["HF"], "about": "Against the NBS tables (Wagman et al., J. Phys. Chem. Ref. Data 11, Suppl. 2, 1982), ωB97M-V in SMD hydrates a lone HF 14 kJ/mol (43%) too weakly, and a water 4 kJ/mol (16%) too strongly, which by itself makes the side with HF too high."}], "members": [{"member": "water", "ωB97M-V": 1.2, "PBE0-D3(BJ)": 3.6, "r²SCAN-D4": 1.2, "LC-ωPBE-D3(BJ)": 4.3, "CCSD(T)": 12.2, "ωB97M-V in C-PCM": -3.8}, {"member": "HF", "ωB97M-V": -12.1, "PBE0-D3(BJ)": -7.8, "r²SCAN-D4": -14.9, "LC-ωPBE-D3(BJ)": -10.4, "CCSD(T)": 1.3, "ωB97M-V in C-PCM": -11.5}, {"member": "H₃PO₄", "ωB97M-V": 14.0, "PBE0-D3(BJ)": 14.7, "r²SCAN-D4": 15.7, "LC-ωPBE-D3(BJ)": 13.2, "CCSD(T)": 20.1, "ωB97M-V in C-PCM": 14.7}], "agreement": {"margin": 4.0, "all methods": {"on_each_member's_sign": {"agree": 1, "disagree": 0, "too_close_to_tell": 2}, "on_each_pair's_order": {"agree": 3, "disagree": 0}}, "PBE0-D3(BJ) against ωB97M-V": {"on_each_member's_sign": {"agree": 2, "disagree": 0, "too_close_to_tell": 1}, "on_each_pair's_order": {"agree": 3, "disagree": 0}, "mean_difference": 2.47, "mean_absolute_difference_as_percent_of_the_mean_size": 27.1, "mean_absolute_difference_in_changes_between_members_as_percent_of_their_mean_size": 13.8}, "r²SCAN-D4 against ωB97M-V": {"on_each_member's_sign": {"agree": 2, "disagree": 0, "too_close_to_tell": 1}, "on_each_pair's_order": {"agree": 3, "disagree": 0}, "mean_difference": -0.367, "mean_absolute_difference_as_percent_of_the_mean_size": 16.5, "mean_absolute_difference_in_changes_between_members_as_percent_of_their_mean_size": 17.2}, "LC-ωPBE-D3(BJ) against ωB97M-V": {"on_each_member's_sign": {"agree": 2, "disagree": 0, "too_close_to_tell": 1}, "on_each_pair's_order": {"agree": 3, "disagree": 0}, "mean_difference": 1.33, "mean_absolute_difference_as_percent_of_the_mean_size": 20.5, "mean_absolute_difference_in_changes_between_members_as_percent_of_their_mean_size": 14.9}, "CCSD(T) against ωB97M-V": {"on_each_member's_sign": {"agree": 1, "disagree": 0, "too_close_to_tell": 2}, "on_each_pair's_order": {"agree": 3, "disagree": 0}, "mean_difference": 10.2, "mean_absolute_difference_as_percent_of_the_mean_size": 111.7, "mean_absolute_difference_in_changes_between_members_as_percent_of_their_mean_size": 28.0}, "ωB97M-V in C-PCM against ωB97M-V": {"on_each_member's_sign": {"agree": 2, "disagree": 0, "too_close_to_tell": 1}, "on_each_pair's_order": {"agree": 3, "disagree": 0}, "mean_difference": -1.23, "mean_absolute_difference_as_percent_of_the_mean_size": 23.1, "mean_absolute_difference_in_changes_between_members_as_percent_of_their_mean_size": 21.8}}}]}